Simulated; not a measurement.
{"formula": "Mn3Cr3O8", "space_group": "C2/m", "property": "relaxed structure and formation energy", "method": {"name": "r²SCAN+U (U = 1.7 eV on Mn and 1 eV on Cr)", "program": "dft", "known_error": "On oxides and halides with a U in our tests, it missed measured formation enthalpies by 0.03 eV per atom and volumes by 1% on average. Its competing phases and elements may have used one too. Put on one zero, their energies agreed within 0.13 meV per atom in nine of ten, but about one magnetic run in fifty ended in another state."}, "notes": ["A learned potential took the relaxation's first steps, and DFT finished it. No distortion of lower symmetry was looked for, except any that an order of spins or orbitals brings, so the crystal may be unstable against one.", "The hull is built from a list of measured and predicted phases of these elements, in the same method. Most of those were relaxed by a learned potential and then loosely by DFT, which in a few left the potential's cell as it was.", "The energies of the metals with a U, and of O₂, F₂ and Cl₂, each have a shift that is fitted to measured formation enthalpies.", "A label such as Mn1 counts that element's sites, in the structure's order.", "The formation energy is relative to Mn's fitted energy, Cr's fitted energy and O₂'s fitted energy.", "The relaxed crystal is itself among the listed phases, one from the Materials Project.", "Its gap is called direct or indirect in the zone of the magnetic cell, which is twice as large as the crystal's primitive cell and folds its bands.", "In our tests on oxides, the gap in r²SCAN with a U missed measured ones by 0.5 eV on average, and was about as often too wide as too narrow.", "r²SCAN+U can choose the wrong magnetic order, or give one to a crystal that really has none."], "caution": "Some of these results are doubtful; see the notes after them.", "values": {"formation_energy_eV_per_atom": -2.259, "energy_above_hull_meV_per_atom": 9, "band_gap_eV": 1.2, "gap_is_direct": false, "least_direct_gap_eV": 1.25, "density_g_per_cm3": 4.9, "volume_Å3_per_atom": 10.86, "magnetic_order": "antiferromagnetic", "kind_of_order_is_decided_in_this_method": true, "net_moment_μB_per_formula_unit": 0.0, "dimensions_of_bonding": 3, "is_polar": false, "nearest_neighbours_Å": {"Mn–O": 1.96, "Cr–O": 1.98}, "neighbours": {"Mn1": "6 O (4 at 1.96 and 2 at 2.18 Å) [MnO₆ octahedron, uneven bonds, angles 82 to 98°]", "Mn2": "4 O (1 at 1.99 and 3 at 2.05 Å) [MnO₄ tetrahedron]", "Cr1 and Cr2": "6 O at 1.98 to 2.01 Å [CrO₆ octahedron, angles 82 to 98°]", "O1": "3 Cr at 2.01 Å and 1 Mn at 2.05 Å", "O2 and O3": "2 Cr at 1.98 to 2.01 Å and 2 Mn at 1.96 to 2.18 Å"}, "shortest_distances_of_other_pairs_Å": {"Mn–Cr": 2.96, "Cr–Cr": 2.97, "Mn–Mn": 3.47}, "lowest_mixture_of_other_formulas": [{"formula": "MnCr2O4", "space_group": "Fd-3m", "share_of_atoms": 0.75, "formation_energy_eV_per_atom": -2.337, "structure_is_from": "the Materials Project"}, {"formula": "Mn3O4", "space_group": "I4_1/amd", "share_of_atoms": 0.25, "formation_energy_eV_per_atom": -2.061}], "energy_above_that_mixture_meV_per_atom": 9}, "structure": {"cell": {"a": 10.538, "b": 5.945, "c": 5.922, "beta": 124.95}, "sites": [["Mn", "2a", 0, 0, 0], ["Mn", "4i", 0.3784, 0, 0.6323], ["Cr", "2c", 0, 0, 0.5], ["Cr", "4e", 0.25, 0.25, 0], ["O", "4i", 0.2319, 0, 0.7546], ["O", "4i", 0.2518, 0, 0.2224], ["O", "8j", 0.0177, 0.2212, 0.773]], "relaxed_in": "r²SCAN+U (U = 1.7 eV on Mn and 1 eV on Cr)", "before_relaxation": {"source": "a calculated one from the Materials Project", "space_group": "C2/m", "cell": {"a": 10.405, "b": 5.969, "c": 5.883, "beta": 124.35}, "sites": [["Mn", "2a", 0, 0, 0], ["Mn", "4i", 0.3798, 0, 0.6325], ["Cr", "2c", 0, 0, 0.5], ["Cr", "4e", 0.25, 0.25, 0], ["O", "4i", 0.2326, 0, 0.756], ["O", "4i", 0.2529, 0, 0.2238], ["O", "8j", 0.0159, 0.2207, 0.7725]]}}, "notes_on_the_results": {"notes": ["Through its 6 O, Mn1 shares edges with 6 Cr, and corners with 6 Mn (Mn–O–Mn 118 to 120°). Through its 4 O, Mn2 shares corners with 3 Mn (Mn–O–Mn 118 to 120°) and 9 Cr. Through its 6 O, each Cr shares edges with 2 Mn and 4 Cr, and corners with 6 Mn.", "No other structure of this formula was found to lie lower.", "In rougher runs, whose k-points may differ, another magnetic order lies only 2.1 meV per Mn or Cr atom above the one that is given, and has a gap in r²SCAN+U that is about 0.4 eV narrower.", "In its magnetic order, a distortion shifts atoms by up to 0.01 Å, which is averaged out in the structure that is given.", "Occupations of the d shells' natural orbitals, out of 1 for each spin, with U = 1 eV on Cr and 1.7 eV on Mn: Mn1, majority 1.00 × 3, 0.99, 0.50 and minority 0.23, 0.16, 0.07, 0.06 × 2; Mn2, majority 1.00, 0.99 × 2, 0.98 × 2 and minority 0.08, 0.07 × 2, 0.04, 0.03; Cr1, majority 0.98 × 3, 0.31, 0.30 and minority 0.24 × 2, 0.10, 0.09 × 2; Cr2, majority 0.98 × 3, 0.32, 0.30 and minority 0.25, 0.23, 0.09 × 2, 0.08.", "The electrons with a U may settle in several states, and this is the lowest that a search found in this cell."]}, "run_times": {"relaxation_and_ground_state": ["The learned potential PET-OMat, first guess at the structure, which DFT may not use (14 atoms): 10 s on 4 vCPUs (AMD EPYC).", "r²SCAN+U single point, 17 runs (spin-polarised): from 18 s (14 atoms, 128 k-points, light settings) to 35 s (14 atoms, 5×5×5 k-mesh, light settings) on 4 vCPUs (AMD EPYC), summing to 6.7 min.", "r²SCAN+U single point, 15 runs (spin-polarised): from 10 s (14 atoms, 5×5×5 k-mesh, light settings) to 43 s (14 atoms, 280 k-points) on 16 vCPUs (AMD EPYC), summing to 4.8 min.", "r²SCAN+U search for the lowest filling of the orbitals, 2 runs (spin-polarised, light settings): 17 s (28 atoms, 8 k-points) and 35 s (14 atoms, 16 k-points) on 4 vCPUs (AMD EPYC).", "r²SCAN+U relaxation, 4 runs (spin-polarised): from 19 s (14 atoms, 245 k-points, 2 steps) to 27 s (28 atoms, 36 k-points, 6 steps) on 16 vCPUs (AMD EPYC), summing to 90 s.", "r²SCAN+U single point with band energies, 3 runs (28 atoms, 140 k-points, spin-polarised): from 43 s (bands at 31 k-points) to 85 s (bands at 98 k-points) on 16 vCPUs (AMD EPYC), summing to 3.0 min.", "Together these used 3.0 vCPU-hours."]}}